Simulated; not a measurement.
{"formula": "CsSbS2", "space_group": "P2_1/c", "property": "the gap, split-off energies, and Rashba and valley splittings of an insulator", "method": {"name": "a study of the band edges with spin–orbit coupling, starting from the crystal as relaxed in r²SCAN+rVV10", "program": "dft", "settings": {"functional": "r2SCAN"}, "run_in": "r²SCAN with spin–orbit coupling", "as_run": ["The DFT code calculated the crystal again in r²SCAN with spin–orbit coupling, self-consistently and with no atom moved."], "in_general": "The DFT code finds the band edges self-consistently with spin–orbit coupling, on the ground state's structure. A Rashba or other linear coefficient is half the slope at which the spins' branches part, from where time reversal joins them. In r²SCAN, split-off energies lie typically 5% under the measurements in Carrier and Wei (arXiv:cond-mat/0403409). One giant Rashba splitting matches Sakano's photoemission (arXiv:1205.3005). The gaps are too narrow. The DFT code gives the levels and spins. Our own scripts take their differences and slopes, and take the crystal field out of a split-off energy by Hopfield's model."}, "notes": ["The DFT code calculated the crystal again in r²SCAN with spin–orbit coupling, self-consistently and with no atom moved.", "The crystal has an inversion, which with time reversal keeps every level twofold, so no band's spins are split."], "values": {"band_gap_with_spin–orbit_coupling_in_r²SCAN_in_eV": 2.15, "split-off_energy_of_the_valence_edge_in_r²SCAN_in_eV": null, "spin_splitting_at_the_valence_edge_in_r²SCAN_in_meV": 0, "linear_coefficient_of_the_valence_edge's_spin_splitting_in_r²SCAN_in_eV_Å": 0, "share_of_Rashba's_pattern_in_the_valence_edge's_spins_in_r²SCAN_in_%": 0, "share_of_the_valence_edge's_spins_on_one_axis_in_r²SCAN_in_%": null, "overall_share_of_the_valence_edge's_spins_on_one_axis_in_r²SCAN_in_%": null, "split-off_energy_of_the_conduction_edge_in_r²SCAN_in_eV": null, "spin_splitting_at_the_conduction_edge_in_r²SCAN_in_meV": 0, "linear_coefficient_of_the_conduction_edge's_spin_splitting_in_r²SCAN_in_eV_Å": 0, "share_of_Rashba's_pattern_in_the_conduction_edge's_spins_in_r²SCAN_in_%": 0, "share_of_the_conduction_edge's_spins_on_one_axis_in_r²SCAN_in_%": null, "overall_share_of_the_conduction_edge's_spins_on_one_axis_in_r²SCAN_in_%": null, "valley_splitting_of_the_valence_edge_in_r²SCAN_in_meV": 0}, "structure": {"cell": {"a": 7.539, "b": 9.802, "c": 7.121, "beta": 102.32}, "sites": [["Cs", "4e", 0.1564, 0.0688, 0.2896], ["Sb", "4e", 0.4059, 0.6675, 0.3617], ["S", "4e", 0.1849, 0.7452, 0.547], ["S", "4e", 0.3174, 0.0655, 0.8019]], "relaxed_in": "r²SCAN+rVV10", "starting_structure": "a measured one from the Crystallography Open Database"}, "notes_on_the_results": {"notes": ["Band gap with the coupling: 2.15 eV, indirect, from a point near k = (0.02, 0, 0.38) to a point near k = (0.29, 0, 0), against 2.18 eV without it. Here k is in the reciprocal axes of the conventional cell.", "Without the coupling, neither edge is a threefold level that lies clear of the other bands, so no split-off energy is given."]}, "run_times": {"this_calculation": ["r²SCAN single point (16 atoms, 20 k-points): 7 s on 4 vCPUs (AMD EPYC).", "r²SCAN single point (16 atoms, 90 k-points): 12 s on 16 vCPUs (Intel Xeon).", "r²SCAN single point with band energies, 2 runs (16 atoms, 20 k-points): 7 s (bands at 61 k-points) and 12 s (bands at 66 k-points) on 16 vCPUs.", "r²SCAN single point with band energies (16 atoms, 20 k-points, bands at 15 k-points): 11 s on 4 vCPUs (AMD EPYC).", "r²SCAN+SOC single point with band energies (16 atoms, 20 k-points, with a search for the band edges over many further k-points): 29 s on 16 vCPUs (Intel Xeon).", "Together these used 17 vCPU-minutes."]}}